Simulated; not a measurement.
{"material": "amorphous SiO₂/largely crystalline HfO₂ with an oxide layer of 75% Pr and 25% Gd", "family": "dipole layers between amorphous silica and largely crystalline hafnia", "design": {"dopant": "Pr", "codopant": "Gd", "share": 25}, "added_cations_1e14_per_cm2": {"Gd": 1.81, "Pr": 5.44}, "method": "Learned potentials made this structure. NEP89 quenched the two films, and PET-MAD relaxed them, and then, with every mass set to 25 u, melted the middle of the stack at 5000 K, held it at 3200 K for 4.5 ps, cooled it to 1400 K in 9 ps and then to 100 K, and relaxed it. r²SCAN in VASP at 420 eV (PAW, Γ point, dipole correction) then relaxed it for up to 12 steps, towards 0.12 eV/Å. Atoms tagged 0 stayed where the potentials put them, and those tagged 2 moved as one body. A threshold shift is the vacuum step of a blank, which is the same stack with a layer of HfO₂, less this stack's. The learned potential is poor for open 4f shells, so it melted Y in place of Gd, and only the DFT relaxation tells the two apart. There Gd is trivalent, with its 4f electrons held in the core, so their levels are left out of the gap. The learned potential is poor for open 4f shells, so it melted La in place of Pr, and only the DFT relaxation tells the two apart. There Pr is trivalent, with its 4f electrons held in the core, so their levels are left out of the gap. Our DFT code has no PAW file of Eu, Gd or Yb with 4f in the core, so VASP calculated these cells. The undoped ones are our DFT code's.", "check_against_measurements": "This method missed its check: for six elements, differences between mean shifts were 0.32 V off, where 0.25 was allowed and predicting no change gives 0.44. That supports a large change's direction, and not its size. The other quantities are unchecked. Measured with Gd alone, in other stacks: about −0.35 V from a cap of unknown dose, though +0.11 V without the gate's silicon overlayer (Caraveo-Frescas et al., Applied Physics Letters, 2012). No measured shift was compared for Pr.", "limits": "There is no silicon channel, gate metal or fixed charge, and the layer was put at the interface by hand. The potentials have no explicit long-range electrostatics. PET-MAD's energies favour large dipoles more than r²SCAN's do, so it probably exaggerates differences between layers. The slab's free faces can set its gap. The melt's height is fixed by an assumed volume for each oxide, which the added thickness mostly repeats.", "note": "This is one small glass. Its step scatters from glass to glass by 0.6 to 1.2 V, depending on the layer, so only the mean of many is a prediction. A state's shares are of its weight inside VASP's PAW spheres, and another division would give other shares.", "caution": "Some of these results are doubtful; see the notes after them.", "zero_of_the_shifts": "The blank only adds HfO₂ to HfO₂, which should shift nothing, yet its vacuum step lies 0.26 ± 0.05 V from that of the stack with no layer, for an unknown cause. So the zero of these shifts is unsure by about that much, and those from the blank were mostly more negative than the measured ones.", "threshold_shift_of_all_cells_V": {"mean": -0.551, "standard_error": 0.065, "cells": 128, "mean_from_the_stack_with_no_layer": -0.287}, "r2SCAN": {"vacuum_step_hafnia_less_silica_eV": -1.174, "slab_gap_eV": 3.964, "highest_filled_state_shares": {"Si": 0.0, "O": 0.87, "Hf": 0.06, "Gd": 0.02, "Pr": 0.04}, "lowest_empty_state_shares": {"Si": 0.0, "O": 0.14, "Hf": 0.86, "Gd": 0.0, "Pr": 0.0}, "threshold_shift_V": -0.679, "largest_force_left_eV_per_angstrom": 0.542, "dopants": {"Gd": {"effective_coordination_number": 6.04, "oxygen_bond_angstrom": 2.287, "share_of_its_oxygens_on_Si": 0.2, "share_of_its_oxygens_on_Hf": 0.6}, "Pr": {"effective_coordination_number": 5.48, "oxygen_bond_angstrom": 2.407, "share_of_its_oxygens_on_Si": 0.41, "share_of_its_oxygens_on_Hf": 0.62}}, "Si_O_Si_bridges": 42, "oxygens_on_one_Si": 12, "O_O_bonds": 0}, "structure_from_the_learned_potentials": {"cell_angstrom": [10.5, 10.5, 29.0], "elements": "Si Si Si O O O O O Si O O O O O O O O O Si O Si O O O Si O O O O O Si O Si O O Si Si O Si Si Si O O O Si O O O Si O O Si O Si Si O O O O O O O O Si O O O Si Si O Si Si Hf O O Hf Hf O Hf O O O O O O Hf O Hf O Hf Hf O O Hf Hf O O O O Hf O O Hf O O O O Hf Hf Hf O Hf O O O O O Hf O O O O O Hf O Hf Hf O Hf O O O Hf O Hf O O O O O Hf O O O O O O Gd O O O O O O Gd O Pr Pr Pr O Pr Pr Pr O", "tags": "10100011001001011011010010101011010110001111011001101101000110010101100012212221222112122222121212221112112111221111212111212122111122222121112111111111111111111111", "positions_angstrom": [[5.835, 7.617, 11.271], [5.356, 6.507, 5.692], [5.525, 1.616, 9.014], [4.18, 5.397, 5.531], [1.628, 4.806, 5.459], [1.114, 8.47, 7.626], [4.829, 2.575, 10.104], [4.906, 5.006, 13.596], [8.049, 5.33, 5.904], [6.78, 2.412, 8.357], [9.76, 9.587, 12.055], [6.089, 2.103, 5.84], [2.906, 4.525, 7.755], [3.15, 2.847, 12.056], [0.042, 10.028, 5.827], [8.246, 3.753, 11.626], [6.992, 6.588, 11.713], [6.75, 5.894, 5.098], [2.817, 5.6, 8.986], [6.34, 9.08, 11.792], [1.043, 8.726, 6.034], [5.475, 7.808, 9.669], [2.514, 9.02, 5.474], [9.442, 9.755, 8.16], [0.577, 1.899, 9.304], [4.476, 9.098, 7.378], [4.456, 7.218, 12.055], [7.927, 3.803, 6.412], [9.266, 2.581, 16.516], [8.487, 1.21, 6.609], [9.397, 4.177, 10.624], [2.154, 2.204, 9.66], [0.017, 8.71, 8.784], [2.437, 5.68, 12.476], [3.513, 2.834, 5.818], [0.761, 9.014, 11.71], [9.493, 0.659, 11.622], [0.571, 7.324, 5.373], [4.574, 1.642, 6.191], [4.758, 7.742, 8.212], [3.31, 3.06, 10.492], [10.222, 0.829, 10.166], [5.969, 0.313, 9.855], [5.42, 0.99, 12.448], [0.358, 5.767, 5.812], [10.341, 3.279, 9.688], [0.931, 9.049, 10.087], [5.62, 6.753, 7.274], [9.351, 6.058, 8.338], [3.506, 4.658, 10.124], [8.762, 5.129, 9.491], [4.083, 9.208, 5.797], [1.508, 6.055, 9.881], [1.235, 6.019, 11.48], [9.804, 0.37, 7.031], [9.639, 7.42, 9.144], [4.896, 7.964, 5.073], [0.142, 5.61, 7.433], [4.504, 1.344, 7.796], [7.869, 0.802, 11.57], [3.535, 6.817, 14.646], [0.369, 1.413, 7.736], [4.37, 0.25, 5.373], [3.854, 6.18, 13.165], [9.456, 5.36, 5.077], [10.428, 5.029, 11.664], [3.315, 7.041, 8.378], [4.675, 10.356, 16.84], [6.363, 0.15, 11.448], [8.207, 6.273, 7.224], [3.06, 4.377, 6.132], [7.349, 2.369, 6.82], [7.646, 1.139, 15.98], [9.865, 5.288, 23.871], [6.368, 8.095, 23.926], [7.944, 10.304, 19.799], [1.119, 9.246, 23.495], [9.867, 0.038, 23.872], [8.116, 3.996, 23.5], [6.327, 5.943, 16.055], [1.117, 7.776, 22.105], [1.115, 5.252, 21.913], [2.866, 5.289, 23.867], [7.945, 1.016, 18.19], [3.379, 3.875, 15.712], [2.867, 1.413, 22.397], [0.871, 1.005, 18.059], [8.119, 9.245, 23.5], [6.364, 2.846, 23.927], [6.366, 1.409, 22.402], [1.116, 3.996, 23.495], [8.114, 2.525, 22.113], [1.073, 8.897, 18.404], [2.868, 6.662, 22.397], [8.126, 5.077, 19.857], [4.625, 0.002, 21.914], [8.699, 8.781, 18.812], [2.868, 8.099, 23.922], [4.622, 5.253, 21.915], [4.617, 3.996, 23.497], [2.83, 3.969, 19.833], [2.988, 6.488, 20.282], [1.27, 10.462, 19.767], [8.118, 7.775, 22.111], [6.483, 2.698, 16.597], [9.276, 0.298, 15.222], [8.116, 5.249, 21.917], [2.781, 7.651, 18.686], [10.011, 7.412, 18.091], [4.393, 5.489, 15.884], [4.619, 7.777, 22.109], [9.865, 1.41, 22.4], [4.78, 3.823, 18.129], [0.783, 3.702, 18.074], [6.218, 9.199, 19.675], [6.404, 6.409, 20.028], [8.116, 10.5, 21.917], [6.27, 2.557, 18.635], [6.366, 5.286, 23.874], [9.854, 0.878, 20.176], [4.219, 6.381, 17.878], [3.507, 0.301, 15.857], [1.115, 0.002, 21.913], [9.809, 2.416, 18.503], [9.87, 8.098, 23.923], [4.563, 10.32, 19.841], [4.62, 9.246, 23.498], [1.115, 2.525, 22.106], [1.059, 4.878, 19.767], [8.035, 3.608, 18.456], [6.287, 1.171, 20.273], [9.854, 6.385, 20.215], [6.368, 6.66, 22.401], [4.617, 2.527, 22.108], [9.866, 6.661, 22.399], [6.367, 0.036, 23.876], [2.868, 0.039, 23.866], [8.409, 6.084, 17.977], [2.865, 2.848, 23.921], [10.27, 1.689, 12.537], [4.566, 5.02, 19.746], [2.854, 1.14, 20.186], [9.867, 2.848, 23.924], [2.94, 9.126, 20.086], [10.03, 7.949, 16.245], [6.178, 10.122, 16.276], [9.85, 3.756, 20.133], [7.899, 4.448, 16.334], [0.547, 7.397, 12.062], [4.222, 9.07, 17.795], [1.879, 9.711, 12.592], [9.046, 4.857, 14.475], [1.274, 6.326, 18.276], [7.616, 2.317, 14.316], [9.951, 2.619, 14.397], [1.332, 1.666, 15.031], [8.786, 6.452, 13.052], [6.514, 7.625, 17.919], [0.664, 10.025, 15.998], [6.28, 3.908, 20.182], [2.752, 2.623, 17.407], [6.28, 3.191, 12.683], [2.912, 1.103, 13.5], [4.768, 0.99, 18.096]]}, "structure_after_r2SCAN": {"cell_angstrom": [10.5, 10.5, 29.0], "elements": "Si Si Si O O O O O Si O O O O O O O O O Si O Si O O O Si O O O O O Si O Si O O Si Si O Si Si Si O O O Si O O O Si O O Si O Si Si O O O O O O O O Si O O O Si Si O Si Si Hf O O Hf Hf O Hf O O O O O O Hf O Hf O Hf Hf O O Hf Hf O O O O Hf O O Hf O O O O Hf Hf Hf O Hf O O O O O Hf O O O O O Hf O Hf Hf O Hf O O O Hf O Hf O O O O O Hf O O O O O O Gd O O O O O O Gd O Pr Pr Pr O Pr Pr Pr O", "tags": "10100011001001011011010010101011010110001111011001101101000110010101100012212221222112122222121212221112112111221111212111212122111122222121112111111111111111111111", "positions_angstrom": [[5.744, 7.697, 11.308], [5.356, 6.507, 5.692], [5.526, 1.608, 8.996], [4.18, 5.397, 5.531], [1.628, 4.806, 5.459], [1.114, 8.47, 7.626], [4.794, 2.646, 9.982], [4.606, 5.057, 13.501], [8.049, 5.33, 5.904], [6.78, 2.412, 8.357], [9.75, 9.572, 12.039], [6.089, 2.103, 5.84], [2.906, 4.525, 7.755], [3.203, 2.963, 11.929], [0.042, 10.028, 5.827], [8.21, 3.547, 11.55], [6.9, 6.693, 11.808], [6.75, 5.894, 5.098], [2.772, 5.629, 8.957], [6.244, 9.162, 11.842], [1.043, 8.726, 6.034], [5.45, 7.839, 9.68], [2.514, 9.02, 5.474], [9.442, 9.755, 8.16], [0.55, 1.94, 9.27], [4.476, 9.098, 7.378], [4.314, 7.318, 12.033], [7.927, 3.803, 6.412], [8.385, 2.615, 15.982], [8.487, 1.21, 6.609], [9.294, 4.171, 10.591], [2.124, 2.293, 9.576], [0.017, 8.71, 8.784], [2.309, 5.64, 12.271], [3.513, 2.834, 5.818], [0.787, 9.043, 11.686], [9.496, 0.638, 11.542], [0.571, 7.324, 5.373], [4.574, 1.642, 6.191], [4.758, 7.742, 8.212], [3.277, 3.137, 10.367], [10.31, 0.8, 10.14], [5.904, 0.331, 9.875], [5.539, 1.212, 12.44], [0.358, 5.767, 5.812], [10.276, 3.287, 9.652], [0.953, 9.032, 10.07], [5.62, 6.753, 7.274], [9.351, 6.058, 8.338], [3.543, 4.741, 10.076], [8.684, 5.131, 9.456], [4.083, 9.208, 5.797], [1.405, 6.005, 9.798], [1.053, 6.022, 11.392], [9.804, 0.37, 7.031], [9.632, 7.423, 9.142], [4.896, 7.964, 5.073], [0.142, 5.61, 7.433], [4.504, 1.344, 7.796], [7.911, 0.723, 11.414], [3.042, 6.75, 14.505], [0.369, 1.413, 7.736], [4.37, 0.25, 5.373], [3.598, 6.269, 13.06], [9.456, 5.36, 5.077], [10.286, 5.027, 11.636], [3.315, 7.041, 8.378], [3.729, 10.53, 16.283], [6.349, 0.237, 11.472], [8.207, 6.273, 7.224], [3.06, 4.377, 6.132], [7.349, 2.369, 6.82], [6.753, 1.387, 15.321], [8.864, 5.485, 23.216], [5.367, 8.292, 23.271], [6.958, 10.505, 19.143], [0.118, 9.443, 22.84], [8.866, 0.235, 23.217], [7.115, 4.192, 22.845], [5.511, 6.048, 15.833], [0.116, 7.973, 21.45], [0.114, 5.448, 21.258], [1.865, 5.485, 23.211], [6.908, 1.227, 17.55], [2.645, 3.627, 15.006], [1.866, 1.609, 21.741], [-0.115, 1.191, 17.536], [7.118, 9.442, 22.844], [5.363, 3.042, 23.272], [5.365, 1.606, 21.747], [0.115, 4.193, 22.839], [7.113, 2.721, 21.458], [0.114, 9.097, 17.706], [1.867, 6.859, 21.741], [7.165, 5.29, 19.218], [3.624, 0.198, 21.259], [7.741, 9.029, 18.067], [1.867, 8.295, 23.267], [3.621, 5.449, 21.26], [3.616, 4.193, 22.842], [1.824, 4.178, 19.18], [1.93, 6.681, 19.65], [0.304, 10.598, 19.165], [7.116, 7.972, 21.455], [5.483, 2.963, 15.957], [8.199, 0.296, 14.602], [7.115, 5.446, 21.261], [1.833, 7.806, 18.018], [9.06, 7.64, 17.385], [3.751, 5.154, 15.584], [3.618, 7.973, 21.453], [8.864, 1.607, 21.744], [3.749, 4.018, 17.474], [-0.246, 3.913, 17.489], [5.267, 9.408, 19.121], [5.454, 6.617, 19.453], [7.115, 10.696, 21.262], [5.302, 2.755, 17.978], [5.365, 5.483, 23.218], [8.844, 1.064, 19.56], [3.314, 6.509, 17.423], [2.432, 0.434, 15.449], [0.114, 0.198, 21.257], [8.827, 2.606, 17.966], [8.869, 8.294, 23.268], [3.603, 10.487, 19.222], [3.62, 9.443, 22.842], [0.114, 2.722, 21.45], [0.058, 5.123, 19.132], [7.087, 3.788, 17.855], [5.314, 1.387, 19.635], [8.905, 6.626, 19.59], [5.367, 6.856, 21.745], [3.616, 2.723, 21.452], [8.865, 6.858, 21.743], [5.366, 0.233, 23.22], [1.867, 0.235, 23.21], [7.559, 6.3, 17.41], [1.864, 3.045, 23.265], [10.235, 1.705, 12.471], [3.55, 5.224, 19.132], [1.858, 1.306, 19.542], [8.866, 3.044, 23.269], [1.961, 9.3, 19.411], [9.121, 8.071, 15.461], [5.199, 10.412, 15.648], [8.86, 3.993, 19.555], [7.117, 4.636, 15.724], [0.485, 7.433, 12.031], [3.356, 9.217, 17.226], [1.782, 9.877, 12.572], [8.686, 5.274, 14.27], [0.29, 6.54, 17.608], [7.021, 2.888, 13.97], [9.24, 3.119, 13.852], [0.414, 2.057, 14.911], [8.689, 7.2, 13.242], [5.529, 7.781, 17.365], [-0.309, 10.409, 15.482], [5.275, 4.123, 19.478], [1.711, 2.749, 16.938], [5.859, 3.558, 12.21], [2.164, 1.634, 13.429], [3.798, 1.182, 17.517]]}, "notes_on_the_results": {"known_limit": "Where our DFT code holds a lanthanide's 4f shell in the core, it uses pslibrary's PAW files with an added f projector. That projector was set by agreement with VASP, so a repeat in VASP isn't wholly independent. "}, "run_times": ["melt and quench of 2 cells with the learned potential PET-MAD, 64 runs (164 atoms): 1,934 to 5,823 s each on 4 vCPUs (AMD EPYC, Intel Xeon).", "r²SCAN relaxation in VASP, 128 runs (164 atoms): 898 to 4,539 s each on 16 vCPUs (AMD EPYC, Intel Xeon).", "HSE06 single point in VASP, 4 runs (164 atoms): 1,324 to 2,390 s each on 16 vCPUs (AMD EPYC, Intel Xeon)."]}